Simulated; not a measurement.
{"material": "ZrSi₂ on O-terminated diamond(001)", "family": "contacts to diamond", "design": {"semiconductor": "diamond", "face": "(001)", "contact": "ZrSi2", "termination": "O"}, "name": "ZrSi₂ on O-terminated diamond(001)", "semiconductor": "diamond", "semiconductor_face": "(001)", "contact": "ZrSi2", "contact_structure": "C49", "contact_space_group": "Cmcm", "spin": "none, so any magnetic order is left out", "terminating_element": "O", "segregated_element": null, "method": "Periodic cells of alternating semiconductor and contact, each with two interfaces and its own orientation of the contact, which takes the strain. The learned potential PET-MAD chose each cell's endings and arrangement. Our DFT code then relaxed all but the semiconductor's middle in r²SCAN (PAW, 480 eV). A barrier joins r²SCAN's Fermi level to the bulk's HSE06 band edges through the electrostatic potential in that middle, with spin–orbit coupling in the valence edge. It and the interface energy are means of the cell's two interfaces. The interface energy is against the bulk semiconductor and the strained contact, whose strain energy is the learned potential's, at the chemical potentials given, which are in the middle of any range that is left free, and against the pure element for any added atoms. That with no reservoir has each cell at the potentials that favour it least, of those that the two crystals allow. A relaxation has settled once its forces are under 0.12 eV/Å and the next step promises under 0.03 eV, or once they are under 0.35 eV/Å and two steps have gained under 0.03 eV.", "check_against_measurements": {"summary": "This method failed its comparison with measurements on such contacts. Against published hole barriers of 38 contacts on bare or terminated diamond, it was 0.62 eV off (root mean square), and 0.31 eV too high on average. The difference between two contacts or terminations was 0.66 eV off, which ties with the 0.67 eV of predicting none. Compounds and interface energies are unchecked. That comparison came before terminated faces were made to keep their order, and a rerun of most of those cases was no better. The calculated gap is 5.30 eV, against a measured 5.47 (as quoted by Baumann and Nemanich, Journal of Applied Physics 83, 2072, 1998). So these values are this method's, and aren't known to be a real contact's.", "properties": {}}, "notes": ["with one cell, the barrier is that of the arrangement found, and another search could give a different one", "the interface energy includes the added atoms' binding, against their own gas or crystal, so it can be negative", "every interface is clean and at 0 K; the search lets the outer 3 to 4 Å of each crystal mix, which for a reactive metal can take up most or all of the contact, as that may be only 11 Å thick", "the search is short and can miss the lowest arrangement, and the barriers have no image lowering or band bending", "the k-mesh is shifted to leave out the zone's centre, so states at a band's very edge aren't sampled; a negative barrier means that the Fermi level lies in the band, and its size is rough", "VASP supplied the band edges' small steps from the k-mesh to the true extrema, and the spin–orbit shift", "each face has one terminating atom for each of its outer atoms, and the search favoured arrangements that keep that layer on it under the contact"], "electron_barrier_eV": 3.19, "hole_barrier_eV": 2.11, "hse06_band_gap_eV": 5.3, "interface_energy_J_per_m2": -4.61, "interface_energy_with_no_reservoir_J_per_m2": -4.14, "values_are": "means over the cells", "cells_without_a_result": 0, "barrier_standard_error_eV": 0.52, "barrier_standard_error_is": "from the 0.52 eV by which such a contact's cells usually scatter", "chemical_potentials_against_the_elements_eV": {"C": 0.0, "Zr": -0.99, "Si": -0.5}, "cells": [{"contact_face": "(010)", "contact_strains_percent": [-2.9, -3.4], "area_angstrom2": 25.4, "formula": "C88O8Si13Zr8", "electron_barrier_eV": 3.19, "hole_barrier_eV": 2.11, "interface_energy_J_per_m2": -4.61, "rough_electron_barriers_at_the_semiconductors_upper_and_lower_faces_from_the_field_in_its_middle_eV": [3.34, 3.04], "k_mesh": [6, 6, 1], "largest_force_eV_per_angstrom": 0.318, "relaxation_settled": true, "thickest_mixed_layer_angstrom": 0.0, "contact_atoms": 21, "contact_atoms_over_3.6_angstrom_from_the_semiconductors": 17, "structure_from_the_learned_potential": {"lattice_angstrom": [[5.035, 0.0, 0.0], [0.0, 5.035, 0.0], [1.307, 0.126, 36.423]], "species": ["Si", "Si", "Si", "Si", "Zr", "Zr", "O", "O", "O", "O", "C", "C", "C", "C", "C", "C", "C", "C", "C", "C", "C", "C", "C", "C", "C", "C", "C", "C", "C", "C", "C", "C", "C", "C", "C", "C", "C", "C", "C", "C", "C", "C", "C", "C", "C", "C", "C", "C", "C", "C", "C", "C", "C", "C", "C", "C", "C", "C", "C", "C", "C", "C", "C", "C", "C", "C", "C", "C", "C", "C", "C", "C", "C", "C", "C", "C", "C", "C", "C", "C", "C", "C", "C", "C", "C", "C", "C", "C", "C", "C", "C", "C", "C", "C", "C", "C", "C", "C", "O", "O", "O", "O", "Zr", "Zr", "Si", "Si", "Si", "Si", "Zr", "Zr", "Si", "Si", "Si", "Si", "Si", "Zr", "Zr"], "cartesian_positions_angstrom": [[3.774, 1.259, -13.53], [1.271, 3.774, -13.569], [3.777, 3.776, -13.553], [1.273, 1.26, -13.555], [0.008, 5.036, -11.36], [2.523, 2.52, -11.263], [3.805, 1.251, -10.154], [1.243, 3.781, -10.151], [3.805, 3.782, -10.156], [1.246, 1.25, -10.154], [4.223, 1.261, -8.827], [0.83, 3.77, -8.82], [4.218, 3.771, -8.828], [0.834, 1.265, -8.826], [3.862, 5.033, -8.019], [1.186, 2.514, -8.012], [1.179, 5.037, -8.015], [3.861, 2.516, -8.019], [2.523, 5.033, -7.205], [2.526, 2.516, -7.195], [0.0, 5.033, -7.036], [5.038, 2.517, -7.036], [2.518, 3.778, -6.278], [2.52, 1.254, -6.277], [5.038, 1.257, -6.177], [0.002, 3.775, -6.18], [3.764, 1.26, -5.336], [1.273, 3.776, -5.34], [1.276, 1.258, -5.337], [3.765, 3.777, -5.342], [1.271, -0.002, -4.449], [3.764, 2.521, -4.449], [3.764, 5.034, -4.45], [1.271, 2.519, -4.448], [2.518, 2.518, -3.561], [2.518, 0.0, -3.561], [0.0, 2.518, -3.561], [0.0, 0.0, -3.561], [2.518, 3.777, -2.67], [2.518, 1.259, -2.67], [0.0, 3.777, -2.67], [0.0, 1.259, -2.67], [3.777, 1.259, -1.78], [3.777, 3.777, -1.78], [1.259, 1.259, -1.78], [1.259, 3.777, -1.78], [3.777, 2.518, -0.89], [3.777, 5.036, -0.89], [1.259, 2.518, -0.89], [1.259, 5.036, -0.89], [0.0, 0.0, 0.0], [0.0, 2.518, 0.0], [2.518, 0.0, 0.0], [2.518, 2.518, 0.0], [0.0, 1.259, 0.89], [0.0, 3.777, 0.89], [2.518, 1.259, 0.89], [2.518, 3.777, 0.89], [1.259, 3.777, 1.78], [1.259, 1.259, 1.78], [3.777, 3.777, 1.78], [3.777, 1.259, 1.78], [1.259, 0.0, 2.67], [1.259, 2.518, 2.67], [3.777, 0.0, 2.67], [3.777, 2.518, 2.67], [2.518, 2.518, 3.561], [2.518, 0.0, 3.561], [5.036, 2.518, 3.561], [5.036, 0.0, 3.561], [-0.001, 3.78, 4.449], [2.519, 1.261, 4.442], [2.516, 3.772, 4.444], [5.035, 1.256, 4.447], [1.269, 3.776, 5.343], [3.764, 3.773, 5.337], [1.269, 1.252, 5.336], [3.766, 1.261, 5.338], [3.765, 5.034, 6.227], [1.265, 5.034, 6.233], [1.267, 2.511, 6.226], [3.76, 2.517, 6.228], [-0.001, 5.034, 7.077], [-0.003, 2.516, 7.07], [2.511, 2.514, 7.16], [2.516, 5.036, 7.164], [5.035, 3.774, 7.926], [0.006, 1.256, 7.928], [2.517, 1.257, 8.094], [2.514, 3.776, 8.092], [1.181, 1.256, 8.912], [1.171, 3.77, 8.908], [3.858, 3.771, 8.909], [3.862, 1.256, 8.91], [0.821, 2.51, 9.722], [0.824, 5.036, 9.726], [4.218, 2.512, 9.717], [4.209, 5.033, 9.724], [1.234, 2.536, 11.044], [3.804, 5.029, 11.054], [1.224, 5.023, 11.053], [3.803, 2.53, 11.044], [2.513, 1.262, 12.124], [5.023, 3.784, 12.376], [2.484, 3.738, 13.732], [0.051, 1.284, 13.743], [3.807, 4.998, 15.092], [1.318, 2.494, 15.288], [3.832, 2.459, 16.225], [1.3, 5.018, 16.261], [1.691, 2.904, 17.898], [3.753, 4.756, 17.544], [5.06, 6.447, 18.52], [3.609, 2.85, 19.49], [1.546, 4.94, 19.379], [1.26, 2.598, 20.705], [3.89, 5.21, 20.688]]}, "structure_relaxed_in_r2scan": {"lattice_angstrom": [[5.035, 0.0, 0.0], [0.0, 5.035, 0.0], [1.309, 0.034, 36.343]], "species": ["Si", "Si", "Si", "Si", "Zr", "Zr", "O", "O", "O", "O", "C", "C", "C", "C", "C", "C", "C", "C", "C", "C", "C", "C", "C", "C", "C", "C", "C", "C", "C", "C", "C", "C", "C", "C", "C", "C", "C", "C", "C", "C", "C", "C", "C", "C", "C", "C", "C", "C", "C", "C", "C", "C", "C", "C", "C", "C", "C", "C", "C", "C", "C", "C", "C", "C", "C", "C", "C", "C", "C", "C", "C", "C", "C", "C", "C", "C", "C", "C", "C", "C", "C", "C", "C", "C", "C", "C", "C", "C", "C", "C", "C", "C", "C", "C", "C", "C", "C", "C", "O", "O", "O", "O", "Zr", "Zr", "Si", "Si", "Si", "Si", "Zr", "Zr", "Si", "Si", "Si", "Si", "Si", "Zr", "Zr"], "cartesian_positions_angstrom": [[3.775, 1.267, -13.554], [1.272, 3.778, -13.584], [3.778, 3.776, -13.569], [1.271, 1.268, -13.568], [0.007, 5.038, -11.401], [2.522, 2.523, -11.262], [3.806, 1.26, -10.153], [1.239, 3.786, -10.151], [3.802, 3.789, -10.153], [1.242, 1.259, -10.153], [4.215, 1.269, -8.835], [0.827, 3.782, -8.832], [4.215, 3.776, -8.835], [0.828, 1.269, -8.836], [3.853, 5.04, -8.025], [1.184, 2.524, -8.023], [1.183, 5.046, -8.017], [3.853, 2.523, -8.022], [2.521, 5.046, -7.207], [2.518, 2.522, -7.206], [-0.004, 5.039, -7.041], [5.036, 2.521, -7.044], [2.517, 3.783, -6.286], [2.525, 1.268, -6.279], [5.041, 1.265, -6.185], [-0.001, 3.778, -6.187], [3.771, 1.263, -5.338], [1.271, 3.775, -5.346], [1.277, 1.259, -5.34], [3.762, 3.781, -5.346], [1.272, -0.004, -4.452], [3.765, 2.526, -4.452], [3.765, 5.037, -4.451], [1.272, 2.52, -4.451], [2.518, 2.518, -3.561], [2.518, 0.0, -3.561], [0.0, 2.518, -3.561], [0.0, 0.0, -3.561], [2.518, 3.777, -2.67], [2.518, 1.259, -2.67], [0.0, 3.777, -2.67], [0.0, 1.259, -2.67], [3.777, 1.259, -1.78], [3.777, 3.777, -1.78], [1.259, 1.259, -1.78], [1.259, 3.777, -1.78], [3.777, 2.518, -0.89], [3.777, 5.036, -0.89], [1.259, 2.518, -0.89], [1.259, 5.036, -0.89], [0.0, 0.0, 0.0], [0.0, 2.518, 0.0], [2.518, 0.0, 0.0], [2.518, 2.518, 0.0], [0.0, 1.259, 0.89], [0.0, 3.777, 0.89], [2.518, 1.259, 0.89], [2.518, 3.777, 0.89], [1.259, 3.777, 1.78], [1.259, 1.259, 1.78], [3.777, 3.777, 1.78], [3.777, 1.259, 1.78], [1.259, 0.0, 2.67], [1.259, 2.518, 2.67], [3.777, 0.0, 2.67], [3.777, 2.518, 2.67], [2.518, 2.518, 3.561], [2.518, 0.0, 3.561], [5.036, 2.518, 3.561], [5.036, 0.0, 3.561], [0.006, 3.776, 4.458], [2.517, 1.259, 4.443], [2.526, 3.777, 4.443], [5.038, 1.26, 4.461], [1.283, 3.768, 5.338], [3.768, 3.776, 5.34], [1.277, 1.254, 5.344], [3.76, 1.258, 5.339], [3.762, 5.036, 6.231], [1.277, 5.027, 6.23], [1.277, 2.514, 6.235], [3.766, 2.516, 6.231], [0.003, 5.036, 7.066], [0.003, 2.511, 7.073], [2.524, 2.512, 7.174], [2.518, 5.035, 7.173], [5.036, 3.777, 7.918], [-0.001, 1.254, 7.929], [2.518, 1.256, 8.098], [2.519, 3.774, 8.091], [1.179, 1.251, 8.912], [1.181, 3.771, 8.899], [3.858, 3.772, 8.904], [3.855, 1.254, 8.914], [0.817, 2.514, 9.724], [0.819, 5.028, 9.72], [4.216, 2.514, 9.721], [4.219, 5.032, 9.725], [1.22, 2.517, 11.047], [3.819, 5.023, 11.048], [1.249, 5.011, 11.027], [3.794, 2.536, 11.029], [2.523, 1.256, 12.108], [5.041, 3.776, 12.441], [2.531, 3.782, 13.634], [0.016, 1.264, 13.674], [3.783, 5.04, 15.131], [1.304, 2.523, 15.142], [3.81, 2.53, 16.123], [1.283, 5.04, 16.139], [1.642, 2.862, 17.772], [3.503, 4.746, 17.742], [5.086, 6.324, 18.332], [3.64, 2.752, 19.377], [1.508, 4.875, 19.373], [1.274, 2.511, 20.606], [3.875, 5.119, 20.609]]}}], "notes_on_the_results": {"notes": ["the search could add or remove atoms at the chemical potentials given, as if from a reservoir, and the interface energy includes what that gained; had the two crystals been their only source, with pure elements left over, the same cells would give −4.14 J/m², or less if those elements reacted in turn"]}, "run_times": ["structure search with the learned potential PET-MAD (117 atoms): 1,176 s on 16 vCPUs (AMD EPYC).", "r²SCAN relaxation in our DFT code (117 atoms): 227 s on 16 vCPUs (AMD EPYC).", "r²SCAN single point in our DFT code (117 atoms): 151 s on 16 vCPUs (AMD EPYC)."]}